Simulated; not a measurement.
{"fragment": "CH3NCH2", "formula": "C2H5N", "face": "ScSi(010)", "about": "Part of a network of reactions for the thermal atomic layer deposition of ScSi on itself. The slab was cut from the crystal at rev-vdW-DF2's lattice (a = 3.975, b = 9.870, c = 3.658 Å), and is 7.6 Å thick, with its lowest 50% of atoms held and Sc and Si outermost. In rev-vdW-DF2 it had the lowest surface energy of 26 endings of 9 low-index faces that aren't polar, each in its smallest cell, at chemical potentials midway between those of the film's equilibria with its two neighbouring solids. In rev-vdW-DF2's tests of this slab with Cl, CO and an adatom, a finer k-mesh than the energies' moved an energy of adsorption by up to 0.01 eV (0.6%), a wider cell (where the site was the same) by 0.007 eV (0.3%), and more held layers by 0.02 eV (1.1%), where the percentages are of those energies' mean size. Its low work function can bring the program's warning of density in the vacuum, but 7.5 Å more vacuum moved the energies of HN(CH₃)₂, CH₃ and Br by at most 0.001 eV (0.1% of their binding).", "method": "Plane-wave PAW DFT. rev-vdW-DF2 made the structures and vibrations, from starts that learned potentials proposed, and r²SCAN+rVV10, optB88-vdW and RPBE are single points on those structures. optB88-vdW is close kin to rev-vdW-DF2, so their agreement shows little, and RPBE has no dispersion, so it binds large fragments too weakly. A star marks what is adsorbed. Each fragment is alone in its cell on a clean face, where a film that grows is crowded and rough. Energies are electronic, with no zero-point energy unless they say so. The slab is Sc32Si32, with its lowest 32 atoms held, in a cell of 1.16 nm² by 25 Å, with a dipole correction. Its k-mesh is 2×2 shifted for structures and 3×3 for energies, which are extrapolated from a Gaussian smearing of 0.2 eV. Each energy had a search for lower electronic states. rev-vdW-DF2's also tested for a magnet, and the other methods have spin only where it found one. Free molecules and solids were relaxed in rev-vdW-DF2 too, in cells and meshes of their own, and each method has one cutoff for them and the slab. Atoms count as bonded within 1.22 times the sum of their covalent radii plus 0.1 Å, and hollows of different stacking aren't told apart. Wavenumbers are with the slab held still, so by the reduced mass the stretch of a bond to one of its atoms is too low, by up to about half where that atom is much the lighter.", "search": "The learned potential PET-MAD relaxed 112 starts, which were made by docking it at random sites. It then tried 64 changes to the lowest. Another learned potential relaxed 144 more starts. DFT relaxed 4 of the proposed structures.", "known_errors": ["Against 9 binding energies of H, O and small molecules on Ru, Rh and Ir, derived from measurements, the mean absolute error was 0.33 eV (29% of the mean size) in rev-vdW-DF2, 0.49 (43%) in r²SCAN+rVV10, 0.33 (29%) in optB88-vdW and 0.29 (25%) in RPBE. In rev-vdW-DF2, all of them were too strong. RPBE's error is mostly that of NH₃ and two alkanes, which it binds too weakly or not at all. In rev-vdW-DF2, 7 differences between them of over 0.2 eV (0.61 on average) were 25% off, and 100% had the right sign. So rev-vdW-DF2 missed our pass mark (0.2 eV and 25%, with differences under 50% off and 85% right in sign). Trends between faces are barely tested. No measured case had a halogen, a precursor or a large ligand, or was on Mo or a compound.", "A random 75 early fragments were searched again, about three times as hard and from another seed. In rev-vdW-DF2 that found a state over 0.1 eV lower (3% of a mean formation energy) in 6 of them, by at most 0.8 eV. The larger ones among them had had about 50 to 65 starts on PET-MAD, where later ones have 112."], "adsorption_energy_eV": {"reaction": "CH3NCH2(g) → CH3NCH2*", "rev-vdW-DF2": -1.74, "r²SCAN+rVV10": -1.85, "optB88-vdW": -1.81, "RPBE": -1.07, "range": "0.78 eV, 48% of their mean size (0.11 eV without RPBE)", "signs": "agree"}, "formation_energy_eV": {"reaction": "2 CH4(g) + NH3(g) → CH3NCH2* + 3 H2(g)", "rev-vdW-DF2": 1.37, "r²SCAN+rVV10": 1.64, "optB88-vdW": 1.24, "RPBE": 2.25, "range": "1.01 eV, 62% of their mean size (0.40 eV without RPBE)", "signs": "agree"}, "desorption": {"about": "Whole, by detailed balance with an ideal gas, assuming that every collision sticks with no barrier, on 15 sites a nm². It may react sooner. The adsorbate's atoms vibrate harmonically on a rigid slab, with imaginary modes and those under 50 cm⁻¹ raised to that, which understates the entropy of what is loosely bound.", "°C": [200, 300, 400], "rev-vdW-DF2_zero_point_change_on_adsorbing_eV": -0.04, "free_energy_of_adsorption_at_10_Pa_eV": {"rev-vdW-DF2": [-0.53, -0.27, -0.02], "r²SCAN+rVV10": [-0.64, -0.38, -0.13], "optB88-vdW": [-0.6, -0.35, -0.1], "RPBE": [0.14, 0.39, 0.64]}, "log10_rate_constant_per_s": {"rev-vdW-DF2": [-1.5, 1.6, 3.8], "r²SCAN+rVV10": [-2.7, 0.7, 3.0], "optB88-vdW": [-2.3, 1.0, 3.3], "RPBE": [5.5, 7.5, 8.8], "range": [8.2, 6.8, 5.8], "range_without_RPBE": [1.2, 0.9, 0.8]}}, "in_rev-vdW-DF2": {"bonded": "C to 2 Sc; N to 1 Sc", "bonds_to_the_slab_Å": {"C1–Sc(s)": [2.25, 2.44], "N4–Sc(s)": [2.0]}, "own_bonds_Å": {"C1–H2": 1.14, "C1–H3": 1.14, "C1–N4": 1.41, "N4–C5": 1.44, "C5–H6": 1.1, "C5–H7": 1.11, "C5–H8": 1.11}, "bader_charge_e": -1.1, "bader_charges_e": {"C1": -0.08, "H2": -0.08, "H3": -0.08, "N4": -1.17, "C5": 0.37, "H6": -0.02, "H7": -0.02, "H8": -0.02}, "work_function_eV": {"clean": 2.93, "with_it": 3.34}, "d_band_centre_of_the_bonded_atoms_when_clean_eV": 1.38, "largest_move_of_a_slab_atom_Å": 0.39, "wavenumbers_cm-1": "35 127 159 182 242 253 332 442 508 923 987 1055 1114 1147 1202 1366 1394 1421 1440 2585 2609 2842 2870 2967", "poses_and_their_eV_above_it_on_the_structures_mesh": [["C to 2 Sc; N to 1 Sc", 0.0], ["C to 2 Sc; N to 1 Sc", 0.14], ["C to 1 Sc (×2); N to 2 Sc", 0.18]], "structure_Å": "C1 0.00 0.00 1.91; H2 -1.07 0.19 2.24; H3 0.28 -1.04 2.25; N4 0.92 1.01 2.26; C5 1.16 1.28 3.65; H6 1.90 2.09 3.76; H7 0.24 1.59 4.18; H8 1.55 0.39 4.19; Sc(s) -0.96 -1.05 0.17; Sc(s) 1.25 1.36 0.31"}, "run_times": ["a search for a fragment's poses with the learned potential PET-MAD (72 atoms): 370 s on 16 vCPUs (AMD EPYC).", "relaxations with a learned potential, and not DFT (72 atoms): 13 s on one shared H100.", "rev-vdW-DF2 relaxation of a slab, 5 runs (64 to 72 atoms): 66 to 213 s each on 16 vCPUs (AMD EPYC, Intel Xeon).", "rev-vdW-DF2 single point on a slab, with a search for lower electronic states, 3 runs (64 to 72 atoms): 26 to 435 s each on 16 vCPUs (AMD EPYC, Intel Xeon).", "r²SCAN+rVV10 single point on a slab, with a search for lower electronic states, 2 runs (64 to 72 atoms): 99 to 132 s each on 16 vCPUs (AMD EPYC, Intel Xeon).", "optB88-vdW single point on a slab, with a search for lower electronic states, 2 runs (64 to 72 atoms): 34 to 84 s each on 16 vCPUs (AMD EPYC, Intel Xeon).", "RPBE single point on a slab, with a search for lower electronic states, 2 runs (64 to 72 atoms): 44 to 48 s each on 16 vCPUs (AMD EPYC, Intel Xeon).", "rev-vdW-DF2 force constants of an adsorbate by finite differences in the DFT code, 2 runs (72 atoms): 373 to 756 s each on 16 vCPUs (AMD EPYC, Intel Xeon)."]}